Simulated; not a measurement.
{"formula": "Ba3Si4P6", "space_group": "P2_1/m", "property": "doping limits", "method": {"name": "r²SCAN supercells of the charged native defects, at one k-point, corrected for their size, and set against HSE06's band edges", "program": "VASP 6.6.1, with our DFT code for the band edges and the permittivity, and pydefect 0.10.1 for the correction", "known_error": "Where two crystals' limits differed by 0.75 eV or more, the one with the lower value had reached the higher measured carrier density in 26 of 26 p-type pairs, mostly against three oxides, and 36 of 47 n-type ones, and in wide gaps the limits can be too hopeful by 0.7 eV or more."}, "notes": ["A limit is the Fermi level at which the first of these native defects costs nothing, and says nothing of whether a dopant dissolves or is shallow."], "structure": {"cell": {"a": 7.548, "b": 7.334, "c": 11.597, "beta": 99.36}, "sites": [["Ba", "2e", 0.0016, 0.25, 0.0062], ["Ba", "2e", 0.4124, 0.25, 0.6481], ["Ba", "2e", 0.9083, 0.25, 0.6371], ["Si", "2e", 0.3228, 0.25, 0.2974], ["Si", "2e", 0.8261, 0.25, 0.2974], ["Si", "4f", 0.4773, 0.5785, 0.9097], ["P", "2e", 0.1036, 0.25, 0.413], ["P", "2e", 0.6031, 0.25, 0.4133], ["P", "4f", 0.2024, 0.5022, 0.8178], ["P", "4f", 0.2936, 0.0023, 0.1822]], "relaxed_in": "r²SCAN", "starting_structure": "a measured one from the Crystallography Open Database"}, "values": {"host_band_gap_eV": 1.08, "p_type_limit_above_valence_band_eV": -0.19, "n_type_limit_below_conduction_band_eV": -0.29, "growth_for_these_limits": "the best for each doping"}, "ground_state": {"method": "r²SCAN", "program": "our DFT code", "energy_above_hull_meV_per_atom": 0, "magnetic_order": "none"}, "notes_on_the_results": {"notes": ["The limits are from vacancies of Ba, Si and P; interstitial Ba, Si and P; the antisites Ba on Si, Ba on P, Si on Ba, Si on P, P on Ba and P on Si. Of the sites of P, only three were calculated. Net charges are in brackets, with any spin. The elements' usual charges are no guide here, so each is taken with its electrons paired at growing charges of both signs, up to one that is too great for it, and beyond 4 only as far as its ions' full charges lead. One that involves only Ba keeps its usual charge, though. Unpaired electrons are tried where one of those states has a level for them. A listed state needn't be the defect's stable one anywhere in the gap, and at a high charge may include carriers that the host traps beside it. A defect that rebuilds its bonds in a way that wasn't calculated may cost less, which would make a limit too hopeful. The supercell has 52 atoms, and its images lie 10.5 Å apart. There, at one mean-value k-point, away from Γ, VASP relaxed 273 defect structures with PBEsol, and then, with r²SCAN, each defect's best at each charge that it held. A relaxation stops, often at its first step in the second functional, once it is predicted to gain under 4 meV more in the first or 8 meV in the second, and that gain is counted. One that runs out of steps may have up to 50 meV left. The size correction (after Kumagai and Oba) uses a static permittivity of 15 to 92 by axis.", "Aligned by the mean electrostatic potential, HSE06's valence-band top lies 0.29 eV below r²SCAN's, and its conduction-band bottom 0.14 eV above r²SCAN's, whose gap is 0.65 eV with the supercell's settings. The chemical potentials are bounded by the crystal's competing phases, calculated in our DFT code with r²SCAN at 0 K. Any lower form of its own formula is ignored.", "p-type limit: −0.19 eV, counted from the valence-band top into the gap, and so inside the band. Only with the Fermi level there would the Si vacancy (2+) and P on Si (+) cost nothing. By HSE06's edges that is too near the edge to tell whether p-type doping is hindered. This is in the growth that favours p-type doping most, with chemical potentials, counted from the elements at 0 K, of −2.11 eV for Ba, −0.01 eV for Si and −0.71 eV for P, in equilibrium with solid BaSi₂P₂ (structure by analogy). The limit depends on how stable solid BaSi₂P₂ really is, for which only a predicted structure was used.", "In that growth, with the Fermi level at the valence-band top, the formation energies, in the order in which the donors would pin it, are 0.38 eV for the Si vacancy (2+), 0.19 eV for P on Si (+), 0.72 eV for the P vacancy (3+), 1.05 eV for interstitial Si (4+), 1.46 eV for Ba on P (5+), 1.08 eV for Si on P (3+), 1.11 eV for interstitial Si (3+, spin 1/2), 1.81 eV for Ba on P (4+, spin 1/2), 1.94 eV for the Si vacancy (4+), 1.48 eV for interstitial P (3+), 1.27 eV for Si on P (2+, spin 1/2), 1.33 eV for interstitial Si (2+), 0.68 eV for the P vacancy (+), 2.07 eV for Ba on P (3+), 1.47 eV for interstitial P (2+, spin 1/2), 3.05 eV for Ba on Si (4+), 2.30 eV for the Si vacancy (3+, spin 1/2), 2.48 eV for Ba on Si (3+, spin 1/2), 0.83 eV for Si on P (+), 1.86 eV for interstitial Ba (2+), 1.95 eV for Si on Ba (2+), 2.30 eV for Ba on Si (2+), 2.44 eV for Ba on P (2+, spin 1/2), 1.58 eV for interstitial P (+), 2.10 eV for interstitial Si (+, spin 1/2), 3.18 eV for P on Ba (+) and 3.29 eV for Ba on P (+). Where a defect costs more at a greater charge, by these energies it never takes that charge with the Fermi level in the gap. Around the Si vacancy (2+), one P atom nearby moves 2.1 Å, into the empty site, and then has 1 P at 2.19 Å and 2 Si at 2.33 to 2.44 Å.", "n-type limit: −0.29 eV, counted from the conduction-band bottom into the gap, and so inside the band. Only with the Fermi level there would the Ba vacancy (2−) cost nothing. By HSE06's edges that is too near the edge to tell whether n-type doping is hindered. This is in the growth that favours n-type doping most, with chemical potentials, counted from the elements at 0 K, of −2.02 eV for Ba, −0.01 eV for Si and −0.76 eV for P, in equilibrium with solid BaSi₂P₂ (structure by analogy) and solid Ba₃Si₂P₄ (structure by analogy). The limit depends on how stable solid BaSi₂P₂ and solid Ba₃Si₂P₄ really are, for which only a predicted structure was used.", "In that growth, with the Fermi level at the conduction-band bottom, the formation energies, in the order in which the acceptors would pin it, are 0.58 eV for the Ba vacancy (2−), 2.94 eV for the Si vacancy (4−), 0.91 eV for Si on P (−), 2.97 eV for the Si vacancy (3−, spin 1/2), 3.32 eV for P on Ba (3−), 2.34 eV for interstitial Si (2−), 1.33 eV for interstitial P (−), 2.69 eV for Si on Ba (2−), 3.07 eV for Ba on Si (2−), 3.19 eV for the Si vacancy (2−), 1.75 eV for the P vacancy (−), 1.90 eV for P on Si (−), 2.27 eV for interstitial Si (−, spin 1/2), 2.28 eV for P on Ba (−), 2.66 eV for Si on Ba (−, spin 1/2), 3.52 eV for Ba on Si (−, spin 1/2) and 3.94 eV for the Si vacancy (−, spin 1/2). Where a defect costs more at a greater charge, by these energies it never takes that charge with the Fermi level in the gap. Around the Ba vacancy (2−), its 8 nearest P (at first 3.18 to 3.71 Å away) move by up to 0.3 Å outwards, and its 2 nearest Ba (at first 3.78 Å away) move about 0.3 Å inwards.", "Si on Ba (4+), Si on Ba (3+), Si on P (5+), Si on P (4+), P on Ba (3+), P on Ba (2+), P on Si (3+) and P on Si (2+) are left out, since each doesn't hold that charge here, and takes electrons from the valence band or from distant atoms. The P vacancy (3−), the P vacancy (2−), interstitial Si (4−), interstitial Si (3−), interstitial P (3−), interstitial P (2−), Ba on Si (4−), Ba on Si (3−), Ba on P (−), Ba on P (3−), Ba on P (2−), Si on Ba (4−), Si on Ba (3−), Si on P (3−), Si on P (2−), P on Ba (5−), P on Ba (2−), P on Ba (4−), P on Si (3−) and P on Si (2−) are left out, since each doesn't hold that charge here, and gives electrons to the conduction band or to distant atoms. Whether a defect holds a charge was tested only in PBEsol or r²SCAN, so a state that is left out might be held with the Fermi level between r²SCAN's band edge and HSE06's. Both limits lie beyond r²SCAN's own band edges, so such a state could pin the Fermi level sooner. A hole or an electron in a wide orbital that is made of a band's own states is taken to move with that band's edge from r²SCAN to HSE06. The formation energies above include that change, which is 0.14 eV for interstitial Si (+, spin 1/2), 0.58 eV for Ba on Si (4+), 0.29 eV for Ba on Si (3+, spin 1/2), 0.28 eV for Ba on P (+), 0.29 eV for Si on P (2+, spin 1/2), 0.58 eV for P on Ba (+), 0.28 eV for Si on Ba (2−), 0.14 eV for Si on Ba (−, spin 1/2), 0.28 eV for P on Ba (3−) and 0.28 eV for P on Si (−).", "The remaining notes are on the crystal's structure and ground state.", "At its size, the gap in r²SCAN is typically 20 to 40% too narrow, by our tests, and can be under half the real one."]}, "run_times": {"this_property": ["Our DFT code, r²SCAN single point (26 atoms, 18 k-points): 10 s on 4 vCPUs (Intel Xeon 6975P-C).", "Our DFT code, HSE06 single point with band energies (26 atoms, 24 k-points, bands at 1 k-point): 2.7 min on 32 vCPUs (Intel Xeon).", "Our DFT code, r²SCAN single point with band energies (26 atoms, 32 k-points, bands at 4 k-points): 23 s on 4 vCPUs (Intel Xeon Platinum 8488C).", "Our DFT code, r²SCAN DFPT Γ-point phonons, permittivity and Born charges with their ground state (26 atoms, 60 k-points, further k-points of its own for the field's response): 5.7 min on 16 vCPUs (AMD EPYC).", "Our DFT code, r²SCAN DFPT Γ-point phonons with their ground state (26 atoms, 224 k-points): 13 s on one H100 GPU.", "pydefect, finite-size charge corrections, 320 runs: 2 to 6 s each on 4 vCPUs, summing to 16 min.", "Its runs, timed or not, include those on the perfect crystal, and any on an element, but not those behind its hull of competing phases."]}}